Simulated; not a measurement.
{"material": "amorphous Si₀.₇Ta₀.₃O₂.₁₅ on Ge", "family": "amorphous insulators on silicon, germanium and other cubic channels", "design": {"channel": "Ge", "host": "Si", "guest": "Ta", "share": 0.3, "nitrogen": 0}, "what": "band alignment of amorphous Si₀.₇Ta₀.₃O₂.₁₅ and Ge(001), as the mean of 10 stacks", "method": "A stack is periodic, with two abrupt interfaces on Ge(001), and has no native oxide, interlayer, hydrogen or fixed charge. The insulator has just enough extra anions to take the electrons of the faces' cut bonds. The insulator was melted and quenched between the faces by the learned potential PET-MAD, with every mass set to 25 u, under restraints that keep the channel whole, its back bonds free of anions, the anions apart and the film unpolarised. Then r²SCAN relaxed it for up to about eight steps at one k-point, with the channel's inner planes held, and lined up the two sides by the potentials at their atoms. The insulator's edges are medians over 6 cells of the glass alone, which PET-MAD quenched and r²SCAN relaxed. They are from PBE0 with 1/ε∞ of exact exchange, in one snapshot of PET-MAD's zero-point and 300 K vibrations. The channel's edges are HSE06's at r²SCAN's lattice, with the valence edge raised as spin–orbit coupling raises r²SCAN's. The code is our DFT code, but for the channel's lattice and spin–orbit shift and the glass's ε∞, which are VASP's. The optical permittivity is from r²SCAN in VASP.", "check_against_measurements": {"summary": "This method failed its check, against internal photoemission from one group on 12 channels and photoemission from seven groups on silicon. Between channels, a change in the insulator's conduction edge over the channel's valence edge was 0.68 eV off (root mean square), where 0.5 was allowed and predicting no change gives 0.70. A change of insulator was 0.69 eV off for electrons, against 0.64, and 0.87 for holes, against 0.92. Without silica, both were about twice as far off as predicting no change. Against internal photoemission, the conduction edges of insulators other than silica lay 0.5 eV too low on silicon, on average, and 0.5 eV too high on germanium. Barriers for holes were 0.7 eV too high on average, and Al₂O₃'s and HfO₂'s on silicon 0.9 to 2.3 eV too high. Nine of the alloy channels weren't compared, SiGe among them. The channel's gap, which the barrier for electrons subtracts, is unchecked, as are the density, the permittivity and the bonds.", "properties": {}}, "caveats": ["The potential feels no long-range field, and it sets where the ions near the interface end up, and so the interface's dipole. Melting eight pairs again in r²SCAN moved their mean barriers by up to 0.7 eV, and the standard errors leave that out.", "A stack has a gap if r²SCAN gives it over 0.3 eV at its one k-point. The others are averaged in, and the mean is unsound if they are the majority.", "By our own rule, a cell is partly crystallised if its cations' strongest Bragg peak is over half a perfect crystal's. Glassy ones have 0.15 to 0.4 of it, and some lie between.", "The hybrid's gaps of these glasses can miss those of real films by about 2 eV either way. Silica's is 9.9 eV against a measured 8.9 (Afanas'ev and Stesmans, 2000)."], "percent_of_stacks_with_a_gap": 90.0, "channel_gap_ev": 0.618, "values": {"electron_barrier_ev": 2.737, "hole_barrier_ev": 4.68, "insulator_gap_ev": 8.035, "density_g_cm3": 3.648, "optical_permittivity": 2.543}, "standard_errors_of_sampling": {"electron_barrier_ev": 0.2, "hole_barrier_ev": 0.197, "insulator_gap_ev": 0.074, "density_g_cm3": 0.043, "optical_permittivity": 0.04}, "standard_deviation_between_stacks_ev": 0.607, "with_the_glass_edges_from": {"r2scan": {"electron_barrier_ev": 1.539, "hole_barrier_ev": 2.669}, "hse06": {"electron_barrier_ev": 1.85, "hole_barrier_ev": 3.461}, "dielectric_dependent_pbe0_at_rest": {"electron_barrier_ev": 2.743, "hole_barrier_ev": 4.783}}, "partly_crystallised_but_counted_with_the_rest": {"stacks": "0 of 10", "cells_of_the_glass": "0 of 6"}, "definitions": "The barrier for holes is the channel's valence edge less the insulator's, and that for electrons is the insulator's conduction edge less the channel's. By our own rule, the glass's valence edge passes over one filled level for every 20 anions, which in oxides usually puts it 0.2 to 0.7 eV under the highest, and with nitrogen can put it further. Its conduction edge passes over up to as many empty levels that are spread over fewer than ten atoms.", "run_times": ["r²SCAN and HSE06 on the channel's crystal in our DFT code (8 atoms): 44 s on 16 vCPUs (Intel Xeon).", "melt, quench and vibrations of the glass with PET-MAD, 6 runs (107 atoms): 2,480 to 3,565 s each on 4 vCPUs (AMD EPYC).", "r²SCAN relaxation of the glass in our DFT code, 6 runs (107 atoms): 156 to 542 s each on 16 vCPUs (Intel Xeon).", "levels of the glass in our DFT code, once with HSE06 and twice with dielectric-dependent PBE0, 6 runs (107 atoms): 221 to 719 s each on 16 vCPUs (AMD EPYC, Intel Xeon).", "melt and quench of the insulator on the channel with PET-MAD, 10 runs (230 atoms): 543 to 1,361 s each on 16 vCPUs (AMD EPYC, Intel Xeon).", "r²SCAN relaxation of the stack in our DFT code, 10 runs (230 atoms): 227 to 600 s each on 16 vCPUs (AMD EPYC, Intel Xeon)."]}